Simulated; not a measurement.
{"material": "amorphous Zr₃₆La₂₆Si₂₆Hf₁₂ oxide", "nominal_atomic_percent": {"Hf": 4.18, "La": 9.06, "O": 65.16, "Si": 9.06, "Zr": 12.54}, "how_its_cells_were_made": "The learned potential PET-MAD-S 1.6 cooled 6 melts of about 100 atoms (starting temperature 4100 to 4500 K) at 91 to 98 K/ps, with its pressure corrected to DFT's, to 45% of their starting temperature, and then to 300 K in a few ps. VASP, in r²SCAN+rVV10 without spin, then relaxed each glass's atoms and volume at 0 K. Springs kept the hot anions from pairing. So fast a quench leaves more disorder than a real glass has, and the composition may really crystallise or unmix.", "cells": 6, "density": {"method": "The volume that VASP's r²SCAN+rVV10 gave after the learned potential's quench.", "known_error": "It was 4% from the measured density (root mean square) in 45 oxide glasses and dense films.", "g_per_cm3": 5.48}, "thermal_conductivity": {"method": "Calculated by the harmonic theory of Allen and Feldman, in r²SCAN+rVV10 without spin, by our plane-wave PAW DFT code. That relaxed each cell's atoms again at its volume, to 0.003 eV/Å, and found its force constants by perturbation theory, at 500 eV and Γ. They were interpolated to 4×4×4 wavevectors, with the long-ranged forces of the Born charges. A mode's diffusivity sums its couplings to the others by the heat flux, and we gave that sum's delta function a Gaussian's standard deviation of 1.1 to 1.2 meV, which is four spacings of the lower half of the modes. The modes have Bose–Einstein statistics, and the structure is frozen at every temperature. Anharmonicity, the long free paths of sound waves, any electrons' heat and a film's interfaces are left out.", "known_error": "It usually reads low, and it failed its check on films. For about 55 bulk oxide glasses at room temperature, it gave a median 0.8 of the measured value, and 0.65 to 1.1 for eight in ten. About a quarter of those were measured as diffusivities, which we multiplied by our own heat capacities. For 19 oxide and nitride films the median was 0.8 too, but that range was 0.5 to 1.6, and it predicted the changes between one laboratory's films no better than assuming none. In–Zn and In–Ga–Zn oxides read 0.45 to 0.75, and no oxide of Hf or Zr could be checked. Other temperatures are nearly unchecked, and the cold values can be much lower still, as Si₃N₄'s was at 100 K.", "numerical_tests": "In tests on three to fourteen oxide cells each, other k-points, a higher cutoff or HSE06 moved the value at 300 K by under 2%. Twice the atoms moved Al₂O₃'s by 2%, and SiO₂'s by −1 ± 8%. VASP's force constants, with our own sum, agreed within 3% in two cells.", "cautions": ["Some of these results are doubtful; see the notes after them."], "at_300_k_w_per_m_k": 0.763, "its_standard_error_over_the_cells": 0.02, "by_cell_at_300_k_w_per_m_k": {"1": 0.81, "2": 0.793, "3": 0.75, "4": 0.708, "5": 0.718, "6": 0.802}, "thermal_diffusivity_at_300_k_mm2_per_s": 0.339, "by_temperature_w_per_m_k": {"100 K": 0.394, "150 K": 0.538, "200 K": 0.641, "250 K": 0.712, "300 K": 0.763, "400 K": 0.828, "500 K": 0.864, "600 K": 0.886}, "notes_on_the_results": {"cautions": ["In cell 2, some interpolated modes away from Γ are imaginary, and are left out."]}}, "minimum_thermal_conductivity": {"method": "Cahill and Pohl's formula, for comparison, with the speeds of sound from Voigt's averages of VASP's r²SCAN+rVV10 elastic constants. For those a learned potential proposed how the ions follow a strain.", "known_error": "For about 75 oxides and nitrides, the value at 300 K was a median 1.0 times the measured one, and 0.7 to 1.6 for eight in ten. Such cells' Young's moduli average about a fifth under the measured ones, so the speeds are probably a tenth low.", "longitudinal_and_transverse_speeds_km_per_s": [5.19, 2.66], "at_300_k_w_per_m_k": 0.92, "at_high_temperature_w_per_m_k": 1.0}, "thermodynamics": {"method": "Our harmonic sums over the same r²SCAN+rVV10 modes of our DFT code, at constant volume.", "known_error": "They weren't checked against measurements. They leave out anharmonicity, expansion, the glass transition and the configurational entropy.", "heat_capacity_j_per_g_k": {"100 K": 0.173, "150 K": 0.258, "200 K": 0.324, "250 K": 0.374, "300 K": 0.411, "400 K": 0.461, "500 K": 0.491, "600 K": 0.51}, "vibrational_entropy_at_300_k_j_per_k_and_mole_of_atoms": 19.5, "zero_point_energy_mev_per_atom": 73.3}, "vibrations": {"method": "Our sums over the same harmonic r²SCAN+rVV10 modes and Allen–Feldman diffusivities of our DFT code, with the cells pooled. A participation ratio is 1 where all atoms share a mode's energy equally.", "known_error": "They weren't checked against measurements. In four cells of various glasses, VASP's wavenumbers agreed within about 5 cm⁻¹ (root mean square). So small a cell describes the lowest band poorly, and overstates a localised mode's participation ratio.", "columns": ["per cent of the modes", "their mean diffusivity in mm²/s", "per cent of the conductivity at 300 K", "their mean participation ratio at Γ", "per cent of the infrared intensity at Γ, by the Born charges of every cell"], "by_wavenumber_per_cm": {"0 to 100": [9.2, 0.578, 21.3, 0.2, 1.3], "100 to 200": [17.8, 0.394, 27.0, 0.34, 7.0], "200 to 300": [17.1, 0.305, 18.6, 0.41, 14.0], "300 to 400": [14.0, 0.277, 12.5, 0.36, 18.4], "400 to 500": [12.2, 0.279, 9.4, 0.33, 17.4], "500 to 600": [10.6, 0.269, 6.7, 0.32, 12.0], "600 to 700": [5.3, 0.256, 2.6, 0.22, 4.8], "700 to 800": [2.8, 0.108, 0.5, 0.09, 3.2], "800 to 900": [4.5, 0.09, 0.5, 0.09, 8.2], "900 to 1000": [4.6, 0.15, 0.6, 0.1, 10.2], "1000 to 1100": [1.7, 0.151, 0.2, 0.07, 3.2], "1100 to 1200": [0.2, 0.028, 0.0, 0.02, 0.4]}}, "dielectric_response": {"method": "Perturbation theory in r²SCAN+rVV10 by our DFT code, on a shifted 2×2×2 mesh, with the ions' part from the harmonic modes at Γ. One soft mode can dominate that part in a cell, so these are medians over every cell.", "known_error": "These weren't themselves checked against measurements. In 356 oxide cells both constants were a median 2% above those of a method in VASP, whose static constant erred by about 25% against measured oxides. That one was 1.6 to 1.8 times too high for five of nine films with much La or Zr, and only 0.4 to 0.6 of the four highest measured constants, those of Nb₂O₅, SrTa₂O₆, LaLuO₃ and a bismuth borate.", "electronic_dielectric_constant": 3.91, "static_dielectric_constant": 18.9, "mean_born_charges_e": {"Hf": 4.94, "La": 4.2, "O": -2.33, "Si": 3.44, "Zr": 4.91}}, "run_times": ["r²SCAN+rVV10 relaxation, perturbation theory with a field and Allen–Feldman sums in our DFT code, 6 runs (98 to 103 atoms): 374 to 725 s each on 16 vCPUs (AMD EPYC)."]}